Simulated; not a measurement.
{"material": "amorphous Ta₅₈Nb₂₈Hf₁₄ oxide", "nominal_atomic_percent": {"Hf": 4.08, "Nb": 8.16, "O": 70.85, "Ta": 16.91}, "how_its_cells_were_made": "The learned potential PET-MAD-S 1.6 cooled 6 melts of about 98 atoms (starting temperature 4300 to 4500 K) at 94 to 99 K/ps, with its pressure corrected to DFT's, to 45% of their starting temperature, and then to 300 K in a few ps. VASP, in r²SCAN+rVV10 without spin, then relaxed each glass's atoms and volume at 0 K. Springs kept the hot anions from pairing. So fast a quench leaves more disorder than a real glass has, and the composition may really crystallise or unmix.", "cell": "Number 5 of 6. One cell's values scatter about the glass's.", "atoms_in_the_cell": {"Hf": 4, "Nb": 8, "O": 68, "Ta": 16}, "structure": {"method": "A learned potential's quench, last relaxed in r²SCAN+rVV10 by our DFT code.", "cubic_cell_side_angstrom": 11.211, "positions_angstrom": {"Hf": [[6.86, 0.96, 2.64], [4.69, 4.86, 9.58], [9.21, 2.15, 6.55], [4.35, 5.4, 4.22]], "Nb": [[8.65, 9.84, 4.35], [1.43, 1.43, 5.19], [3.61, 8.56, 5.9], [10.63, 5.69, 6.2], [10.0, 1.94, 3.25], [1.28, 9.61, 10.28], [0.27, 9.43, 6.53], [6.81, 1.67, 9.45]], "O": [[3.14, 10.0, 10.45], [10.43, 9.41, 4.89], [5.3, 1.66, 6.97], [5.73, 2.42, 1.91], [3.66, 10.15, 6.8], [3.13, 1.71, 1.74], [6.22, 11.12, 1.07], [0.88, 1.49, 3.28], [5.54, 4.92, 2.31], [1.33, 10.62, 0.93], [5.23, 0.61, 9.91], [4.39, 3.93, 7.75], [9.87, 9.62, 7.51], [1.41, 2.15, 10.98], [4.12, 7.45, 3.91], [10.49, 1.53, 5.09], [1.49, 7.62, 10.24], [1.2, 9.14, 8.36], [5.87, 9.01, 10.35], [7.66, 2.81, 5.35], [3.88, 4.13, 0.08], [10.07, 3.96, 6.6], [2.8, 5.42, 8.95], [6.83, 9.87, 3.38], [0.07, 7.38, 7.13], [5.86, 0.9, 4.33], [6.43, 6.12, 4.51], [4.48, 9.81, 4.52], [7.62, 2.42, 7.87], [10.58, 1.66, 1.36], [10.01, 3.73, 3.74], [1.67, 3.13, 5.8], [10.63, 9.19, 11.06], [8.38, 2.44, 2.18], [10.35, 1.45, 7.99], [8.78, 0.4, 3.4], [8.03, 1.77, 10.82], [8.58, 6.02, 2.6], [3.18, 4.32, 3.02], [6.74, 5.08, 7.04], [6.04, 5.98, 10.99], [8.05, 4.53, 0.45], [3.11, 5.4, 5.8], [5.34, 7.68, 6.33], [9.18, 9.09, 2.49], [3.17, 0.95, 5.05], [0.71, 0.07, 9.58], [5.99, 3.3, 9.71], [5.41, 6.63, 8.81], [7.86, 8.59, 5.54], [10.32, 3.08, 10.09], [0.91, 5.28, 7.57], [10.6, 4.3, 1.31], [8.96, 6.39, 6.15], [7.69, 11.08, 8.81], [1.82, 2.7, 8.28], [1.77, 8.6, 5.49], [6.33, 7.55, 2.04], [8.51, 11.12, 5.9], [4.27, 9.52, 1.62], [0.97, 11.2, 6.36], [8.22, 7.38, 11.2], [6.21, 10.31, 6.7], [3.09, 7.6, 7.56], [10.95, 6.96, 1.68], [5.13, 3.74, 5.02], [7.6, 8.06, 8.21], [0.02, 5.9, 4.42]], "Ta": [[5.24, 8.82, 3.02], [4.14, 3.35, 1.72], [1.35, 1.18, 1.32], [6.97, 6.76, 6.1], [7.94, 9.93, 7.41], [6.91, 5.83, 1.49], [0.44, 1.92, 9.24], [4.9, 10.42, 11.12], [1.6, 7.05, 8.43], [4.92, 0.19, 5.82], [9.68, 8.14, 1.01], [6.71, 7.48, 9.78], [9.24, 3.09, 0.43], [10.33, 5.42, 2.75], [6.23, 3.31, 6.43], [2.58, 4.25, 7.23]]}}, "density": {"method": "The volume that VASP's r²SCAN+rVV10 gave after the learned potential's quench.", "known_error": "It was 4% from the measured density (root mean square) in 45 oxide glasses and dense films.", "g_per_cm3": 6.41}, "thermal_conductivity": {"method": "Calculated by the harmonic theory of Allen and Feldman, in r²SCAN+rVV10 without spin, by our plane-wave PAW DFT code. That relaxed the cell's atoms again at its volume, to 0.003 eV/Å, and found its force constants by perturbation theory, at 500 eV and Γ. They were interpolated to 4×4×4 wavevectors, with the long-ranged forces of the Born charges. A mode's diffusivity sums its couplings to the others by the heat flux, and we gave that sum's delta function a Gaussian's standard deviation of 1.1 meV, which is four spacings of the lower half of the modes. The modes have Bose–Einstein statistics, and the structure is frozen at every temperature. Anharmonicity, the long free paths of sound waves, any electrons' heat and a film's interfaces are left out.", "known_error": "It usually reads low, and it failed its check on films. For about 55 bulk oxide glasses at room temperature, it gave a median 0.8 of the measured value, and 0.65 to 1.1 for eight in ten. About a quarter of those were measured as diffusivities, which we multiplied by our own heat capacities. For 19 oxide and nitride films the median was 0.8 too, but that range was 0.5 to 1.6, and it predicted the changes between one laboratory's films no better than assuming none. In–Zn and In–Ga–Zn oxides read 0.45 to 0.75, and no oxide of Hf or Zr could be checked. Other temperatures are nearly unchecked, and the cold values can be much lower still, as Si₃N₄'s was at 100 K.", "at_300_k_w_per_m_k": 0.674, "along_x_y_and_z_at_300_k_w_per_m_k": [0.689, 0.719, 0.614], "by_temperature_w_per_m_k": {"100 K": 0.367, "150 K": 0.487, "200 K": 0.57, "250 K": 0.63, "300 K": 0.674, "400 K": 0.733, "500 K": 0.768, "600 K": 0.789}}, "dielectric_response": {"method": "Perturbation theory in r²SCAN+rVV10 by our DFT code, on a shifted 2×2×2 mesh, with the ions' part from the harmonic modes at Γ. One soft mode can dominate that part in a cell.", "known_error": "These weren't themselves checked against measurements. In 356 oxide cells both constants were a median 2% above those of a method in VASP, whose static constant erred by about 25% against measured oxides. That one was 1.6 to 1.8 times too high for five of nine films with much La or Zr, and only 0.4 to 0.6 of the four highest measured constants, those of Nb₂O₅, SrTa₂O₆, LaLuO₃ and a bismuth borate.", "electronic_dielectric_constant": 4.22, "static_dielectric_constant": 20.5, "mean_born_charges_e": {"Hf": 5.52, "Nb": 6.47, "O": -2.51, "Ta": 6.04}}, "run_times": ["r²SCAN+rVV10 relaxation, perturbation theory with a field and Allen–Feldman sums in our DFT code (96 atoms): 513 s on 16 vCPUs (AMD EPYC)."]}